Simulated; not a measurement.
{"formula": "TaV2Pt", "space_group": "Ama2", "property": "magnetic moments under pressure", "method": {"name": "r²SCAN, from cells of slightly less and more volume with the shape and atoms relaxed, at 0 K", "program": "dft", "known_error": "In our tests of r²SCAN on three strongly magnetic metals, the net moment's fall with pressure was within 12% of the measured one in two of them, but three times too small in YFe₂, and in 29 crystals whose d ln m/d ln V was 1 or more, another meta-GGA found no magnetic order in half, and typically differed by a factor of two in the rest."}, "notes": ["The values leave out spin–orbit coupling.", "The remaining notes are on the crystal's structure and ground state.", "r²SCAN can give a metal moments that are too large, or that the real one lacks, and can choose the wrong order."], "values": {"log_moment_slope_with_log_volume": null, "hydrostatic_bulk_modulus_GPa": null}, "structure": {"cell": {"a": 4.92, "b": 7.016, "c": 6.987}, "sites": [["Ta", "4b", 0.25, 0.1288, 0], ["V", "4a", 0, 0, 0.3823], ["V", "4b", 0.25, 0.3808, 0.2499], ["Pt", "4b", 0.25, 0.2491, 0.6264]], "relaxed_in": "r²SCAN", "starting_structure": "a calculated one from the Open Quantum Materials Database"}, "ground_state": {"method": "r²SCAN", "program": "dft", "energy_above_hull_meV_per_atom": 7, "magnetic_order": "antiferromagnetic"}, "notes_on_the_results": {"notes": ["The moments end in another state, even with no strain, so the numbers that follow may be far off, and don't count as results. With 2% less and more volume (steps of 0.02 in ln V), and the shape and atoms relaxed, in the same magnetic order, the pressure changes by +4.57 and −4.16 GPa, which is a bulk modulus of 218 GPa. Each 1% of volume changes a by 0.34%, b by 0.34% and c by 0.32%. The integral of the spin density's size, which is 0.48 μB per atom, changes by −7.04% when squeezed and by +7.12% when stretched, so d ln m/d ln V is 3.54."]}, "run_times": {"this_property": ["r²SCAN relaxation in a fixed cell, 6 runs (8 atoms, 700 k-points, spin-polarised): from 68 s (4 steps) to 3.0 min (3 steps) on 16 vCPUs (AMD EPYC), summing to 12 min."]}}